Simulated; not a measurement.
{"formula": "CsRbNbF6", "space_group": "P-31c", "property": "Bader charges", "method": {"name": "r²SCAN, with Bader's analysis of the density", "program": "our DFT code", "known_error": "In our tests on over 100 crystals, our DFT code's and VASP's mean charges of an element differed by 0.01 e in the median, and by about 0.3 e at most, in perchlorates, where our DFT code's match a calculation with all the electrons."}, "notes": ["A Bader charge is not an oxidation state: in a salt it's usually smaller, and in an alloy it also counts how the atoms share the space.", "Our own script averages the atoms' charges, and gives any maximum of the density on a bond between two like atoms of a non-metal or metalloid to those atoms.", "The remaining notes are on the crystal's structure and ground state.", "r²SCAN can choose the wrong magnetic order, or give one to a crystal that really has none."], "caution": "The crystal's structure or ground state is in some doubt; see the notes after the results.", "values": {"mean_charges_e": {"Cs": 0.94, "Rb": 0.93, "Nb": 2.71, "F": -0.76}, "mean_basin_volumes_Å3": {"Cs": 38.4, "Rb": 28.9, "Nb": 11.0, "F": 18.1}}, "structure": {"cell": {"a": 6.942, "c": 9.108}, "sites": [["Cs", "2b", 0, 0, 0], ["Rb", "2c", "1/3", "2/3", 0.25], ["Nb", "2d", "2/3", "1/3", 0.25], ["F", "12i", 0.0871, 0.4223, 0.6376]], "relaxed_in": "r²SCAN", "starting_structure": "a calculated one from the Alexandria database"}, "ground_state": {"method": "r²SCAN", "program": "our DFT code", "energy_above_hull_meV_per_atom": 41, "magnetic_order": "ferromagnetic", "kind_of_order_is_decided_in_this_method": false}, "notes_on_the_results": {"notes": ["The remaining notes are on the crystal's structure and ground state.", "The magnetic order is undecided, since the lowest states are too close to rank with confidence.", "Without a U, the gap in r²SCAN of a compound with moments on an open d shell can be several times too narrow."]}, "run_times": {"this_property": ["Our DFT code, r²SCAN single point with Bader charges (18 atoms, 108 k-points, spin-polarised): 15 s on 16 vCPUs (AMD EPYC)."]}}